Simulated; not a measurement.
{"formula": "Sc4ZrRh", "space_group": "C2/m", "property": "magnetic ground state among collinear orders", "method": {"name": "r²SCAN", "program": "dft", "known_error": "On metals with no moment on V to Ni or in an f shell in our tests, it told rightly whether a magnet has a net moment or is an antiferromagnet in 4 of 7, gave moments to 7 of 18 that have no magnetic order, and made weak magnets' moments several times too large. Its competing phases and elements may have used any of our builds. Put on one zero, their energies agreed within 0.13 meV per atom in nine of ten, but about one magnetic run in fifty ended in another state."}, "notes": ["The moments are spins alone, and a site's is that within a sphere whose radius is about 0.4 of its atom's shortest bond.", "A label such as Sc1 counts that element's sites, in the structure's order.", "The polarisation is averaged over about 0.1 eV."], "caution": "Some of these results are doubtful; see the notes after them.", "structure": {"cell": {"a": 11.007, "b": 3.347, "c": 7.552, "beta": 110.73}, "sites": [["Sc", "4i", 0.331, 0, 0.196], ["Sc", "4i", 0.3664, 0, 0.6352], ["Zr", "2a", 0, 0, 0], ["Rh", "2c", 0, 0, 0.5]], "relaxed_in": "r²SCAN", "starting_structure": "a calculated one from the Alexandria database"}, "values": {"magnetic_order": "ferromagnetic", "kind_of_order_is_decided_in_this_method": false, "net_moment_μB_per_formula_unit": 0.19, "magnetisation_T": 0.017, "site_moments_μB": {"Sc1": 0.05, "Sc2": 0.07, "Zr": -0.17}, "spin_polarisation_at_fermi_level_percent": 11, "list_of_orders": [{"order": "spins opposed in all of the Zr–Zr pairs at 3.35 Å and none at 7.55 Å", "energy_meV_per_magnetic_atom": -0.6}, {"order": "parallel spins", "energy_meV_per_magnetic_atom": 0}, {"order": "spins opposed in all of the Zr–Zr pairs at 3.35 Å and all at 7.55 Å", "energy_meV_per_magnetic_atom": 0.5}, {"order": "no moments", "energy_meV_per_magnetic_atom": 2.6}]}, "ground_state": {"method": "r²SCAN", "program": "dft", "energy_above_hull_meV_per_atom": 58}, "notes_on_the_results": {"notes": ["By their coarse meshes of k-points, the list's energies can be several meV off.", "The magnetic order is undecided, since the lowest states are too close to rank with confidence. The values are for one of them. DFT often gives a metal weak moments that the real one lacks, so this one's may not be real.", "No state is clearly lower than this one, of those found from nine collinear starts. The list's distances and energies, per Zr, are from rougher runs with fewer k-points, on the structure relaxed from parallel spins. With the full k-points, and relaxed only where that promised a gain, the best other state lies 0.7 meV per Zr higher. One rougher run, whose opposed spins are slight within the atomic spheres, ended 0.1 meV per Zr below parallel spins, and isn't counted among the other states."]}}